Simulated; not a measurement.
{"formula": "Ca2Cu5Ga4", "space_group": "Fmmm", "property": "Bader charges", "method": {"name": "r²SCAN, with Bader's analysis of the density", "program": "our DFT code", "known_error": "In our tests on over 100 crystals, our DFT code's and VASP's mean charges of an element differed by 0.01 e in the median, and by about 0.3 e at most, in perchlorates, where our DFT code's match a calculation with all the electrons."}, "notes": ["Sites are numbered by element in the order of the structure's list, and are given only where an element's atoms differ by 0.05 e or more.", "A Bader charge is not an oxidation state: in a salt it's usually smaller, and in an alloy it also counts how the atoms share the space.", "Our own script averages the atoms' charges, and gives any maximum of the density on a bond between two like atoms of a non-metal or metalloid to those atoms.", "Electrons between the atoms, as in an electride, count as an atom's unless the density has a maximum there."], "structure": {"cell": {"a": 5.338, "b": 9.272, "c": 15.175}, "sites": [["Ca", "8i", 0, 0, 0.3573], ["Cu", "4a", 0, 0, 0], ["Cu", "8e", 0.25, 0.25, 0], ["Cu", "8f", 0.25, 0.25, 0.25], ["Ga", "16m", 0, 0.1579, 0.1278]], "relaxed_in": "r²SCAN", "starting_structure": "a calculated one from the Alexandria database"}, "values": {"mean_charges_e": {"Ca": 1.4, "Cu": -0.4, "Ga": -0.2}, "charges_of_unlike_sites_e": {"Cu1": -0.34, "Cu2": -0.33, "Cu3": -0.49}, "mean_basin_volumes_Å3": {"Ca": 14.1, "Cu": 17.2, "Ga": 18.3}}, "ground_state": {"method": "r²SCAN", "program": "our DFT code", "energy_above_hull_meV_per_atom": 45, "magnetic_order": "none"}, "run_times": {"this_property": ["Our DFT code, r²SCAN single point with Bader charges (11 atoms, 480 k-points): 53 s on 4 vCPUs (AMD EPYC)."]}}